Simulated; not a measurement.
{"formula": "SbAs2", "space_group": "C2/m", "property": "orbital make-up of the electronic states", "method": {"name": "r²SCAN+rVV10, with Löwdin's projections of the states", "program": "our DFT code", "known_error": "In our tests on 61 crystals, our DFT code and VASP agreed within 0.05 eV on a centre and 1 point on a share nine times in ten, but another choice of orbitals often changes a share by 10 to 60% of itself, and typically moves a centre by 0.1 eV, or by 0.3 for an early metal's d and 0.7 for a metal's p."}, "notes": ["Our DFT code projects the states on free atoms' orbitals, made orthogonal by Löwdin's method, and our own script averages over energy, so counts and shares are approximate.", "A shell's centre is the mean energy of the middle 80% of its filled states, over all its element's atoms, and its marks are the means around their 10% and 90% points. Its count includes its share of the bonds, so a formally empty shell has one too.", "Energies are from the Fermi level, and states are counted down to −17 eV. A shell may have gaps between its marks, so its centre is a mean and needn't be a level. Weight in a distant band can pull a mark far out, and the centre too.", "Densities of states are of both spins, and are converged to about 5%, except beside narrow peaks and in dips. Those at the Fermi level are averaged over about 0.1 eV, so beside a steep edge they take in its tail.", "The rest of the states lies in shells that aren't named, such as most elements' outer s, or in no orbital, as between the atoms.", "These states are calculated without spin–orbit coupling, which would split Sb 5p."], "structure": {"cell": {"a": 11.931, "b": 3.426, "c": 8.688, "beta": 112.83}, "sites": [["Sb", "4i", 0.0657, 0, 0.1761], ["As", "4i", 0.1451, 0, 0.7815], ["As", "4i", 0.3875, 0, 0.431]], "relaxed_in": "r²SCAN+rVV10", "starting_structure": "a calculated one from the Alexandria database"}, "values": {"filled_shells": {"Sb 5s": {"electrons_per_atom": 1.8, "centre_eV": -8.63, "lower_mark_eV": -11.1, "upper_mark_eV": -3.9}, "Sb 5p": {"electrons_per_atom": 3.0, "centre_eV": -2.46, "lower_mark_eV": -7.1, "upper_mark_eV": -0.5}, "As 4s": {"electrons_per_atom": 1.8, "centre_eV": -10.4, "lower_mark_eV": -13.8, "upper_mark_eV": -4.1}, "As 4p": {"electrons_per_atom": 3.2, "centre_eV": -3.26, "lower_mark_eV": -9.1, "upper_mark_eV": -0.9}}, "states_at_the_fermi_level_per_eV_per_atom": 0.13, "mean_states_per_eV_per_atom_in_ranges_from_the_fermi_level": {"−1.5 to 0 eV": 0.58, "−0.3 to 0 eV": 0.27, "0 to 0.3 eV": 0.11, "0 to 1.5 eV": 0.17}, "shares_at_the_fermi_level_percent": {"Sb 5p": 70, "As 4p": 21, "Sb 5s": 4, "As 4s": 3, "the rest": 2}, "states_at_the_fermi_level_per_eV_per_atom_of_its_element": {"Sb 5s": 0.017, "Sb 5p": 0.28, "As 4s": 0.005, "As 4p": 0.042}}, "ground_state": {"method": "r²SCAN+rVV10", "program": "our DFT code", "energy_above_hull_meV_per_atom": 91, "magnetic_order": "none"}, "notes_on_the_results": {"notes": ["Within 1.5 eV of the Fermi level the density of states, per eV and atom and averaged over about 0.1 eV, is highest (0.77) at −0.95 eV. Within 1.5 eV of the Fermi level it is lowest (0.10) at +0.25 eV.", "The remaining notes are on the crystal's structure and ground state.", "Another structure of this formula, one from Alexandria in space group C2/m too but with its atoms arranged differently, lies 48 meV per atom below the crystal."]}, "run_times": {"this_property": ["Our DFT code, r²SCAN+rVV10 single point with density of states (6 atoms, 11×11×11 k-mesh, 20×20×20 k-mesh for the density of states): 2.8 min on 16 vCPUs (Intel Xeon)."]}}